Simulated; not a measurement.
{"formula": "La3SnO", "space_group": "Imm2", "property": "magnetic ground state among collinear orders", "method": {"name": "r²SCAN+rVV10", "program": "dft", "known_error": "On metals with no moment on V to Ni or in an f shell in our tests, it told rightly whether a magnet has a net moment or is an antiferromagnet in 4 of 7, gave moments to 7 of 18 that have no magnetic order, and made weak magnets' moments several times too large. Its competing phases and elements may have used any of our builds. Put on one zero, their energies agreed within 0.13 meV per atom in nine of ten, but about one magnetic run in fifty ended in another state."}, "notes": ["The values with spin–orbit coupling rest on a further run, with no atom moved and the spins started along c. All the others leave it out.", "This is the lowest state found from eight collinear starts."], "caution": "Some of these results are doubtful; see the notes after them.", "values": {"magnetic_order": "ferromagnetic", "kind_of_order_is_decided_in_this_method": false, "net_moment_μB_per_formula_unit": 0.16, "magnetisation_T": 0.014, "spin_polarisation_at_fermi_level_percent": -2, "with_spin_orbit": {"net_spin_moment_μB_per_formula_unit": 0.29}, "without_it_on_the_same_k_points": {"net_spin_moment_μB_per_formula_unit": 0.3}}, "structure": {"cell": {"a": 4.325, "b": 5.219, "c": 12.352}, "sites": [["La", "2a", 0, 0, 0], ["La", "2a", 0, 0, 0.4246], ["La", "2b", 0, 0.5, 0.2048], ["Sn", "2b", 0, 0.5, 0.7055], ["O", "2b", 0, 0.5, 0.0114]], "relaxed_in": "r²SCAN+rVV10", "starting_structure": "a calculated one from the Alexandria database"}, "ground_state": {"method": "r²SCAN+rVV10", "program": "dft", "energy_above_hull_meV_per_atom": 86}, "notes_on_the_results": {"notes": ["Its moments are too faint for the states to be ranked, so the kind of order isn't decided.", "The polarisation is averaged over about 0.1 eV, and is negative since it favours the minority spin.", "The crystal lies 86 meV per atom above another structure of this formula, one from Alexandria in space group Pm-3m.", "The pairs that O bridges at over 140° are La–O–La at 5.22 Å (174°). The moment lies between the atoms. DFT often gives a metal weak moments that the real one lacks, so this one's may not be real.", "Its states at the Fermi level have no value with spin–orbit coupling, since the ground state and the further runs with it and without it don't all have the same net moment, which may or may not be the coupling's doing."]}}